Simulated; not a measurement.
{"formula": "Nb3Sb2Te5", "space_group": "I-43m", "property": "point defect", "of": {"defect": "Br on Te's site", "site": ["Te", "12d", 0.25, 0.5, 0]}, "method": {"name": "r²SCAN supercell at one k-point, searched from several starting structures in PBEsol, corrected for its size, and set against HSE06's band edges", "program": "VASP 6.6.1, with our DFT code for the band edges and the permittivity, and pydefect 0.10.1 for the correction", "known_error": "Twenty donors' levels were 0.15 eV from measured ones on average, but the seven deeper than 0.1 eV were 0.4 off and the worst 1.4; formation energies were 0.5 eV off for Schottky and Frenkel pairs, nearly all in halides, and a like calculation of neutral oxygen vacancies was 0.8 eV off."}, "notes": ["Br₂ is taken as no richer than at 1000 K and 1 bar, and all else is at 0 K.", "Only the nearest neighbours are listed, so longer bonds may be left out."], "caution": "Some of these results are doubtful; see the notes after them.", "structure": {"cell": {"a": 9.892}, "sites": [["Nb", "12e", 0.3429, 0, 0], ["Sb", "8c", 0.1659, 0.1659, 0.1659], ["Te", "8c", 0.3368, 0.3368, 0.3368], ["Te", "12d", 0.25, 0.5, 0]], "relaxed_in": "r²SCAN", "starting_structure": "a calculated one from the Materials Project"}, "values": {"host_band_gap_eV": 1.25, "stable_charges": [1, 0], "transition_levels": [{"charges": "+1/0", "above_valence_band_eV": 1.18, "below_conduction_band_eV": 0.07}], "formation_energy_with_fermi_level_at_valence_band_top_eV": {"+1": 0.47, "0": 1.65}, "formation_energy_with_fermi_level_in_mid_gap_eV": 1.1, "growth_for_these_energies": {"favours_the_defect": "most", "chemical_potentials_from_elements_at_0_K_eV": {"Br": -1.25, "Te": -0.36}, "in_equilibrium_with": ["the phases into which the crystal would decompose, in its place", "solid NbSb₂ from the Materials Project", "solid Nb₃SbTe₆ (structure by analogy)", "solid Nb₃TeBr₇ (structure by analogy)"]}, "unpaired_electrons": {"+1": 0, "0": 1}}, "ground_state": {"method": "r²SCAN", "program": "our DFT code", "energy_above_hull_meV_per_atom": 6, "magnetic_order": "none"}, "notes_on_the_results": {"notes": ["Charges from +1 to −1 were calculated, in a supercell of 60 atoms whose images lie 9.9 Å apart. There, at one mean-value k-point, away from Γ, VASP relaxed nine defect structures with PBEsol, and then, with r²SCAN, the best at each charge that the defect held. A relaxation stops, often at its first step in the second functional, once it is predicted to gain under 4 meV more in the first or 8 meV in the second, and that gain is counted. One that runs out of steps may have up to 50 meV left. The size correction (after Kumagai and Oba) uses a static permittivity of 24. Of two sites it is on the one that is lowest at a charge of +1, by 0.22 eV in PBEsol. Its other charges were started only there, and on another site its levels may differ.", "Aligned by the mean electrostatic potential, HSE06's valence-band top lies 0.21 eV below r²SCAN's, and its conduction-band bottom 0.01 eV below r²SCAN's, whose gap is 1.05 eV with the supercell's settings. These values leave out spin–orbit coupling, which narrows the ground state's gap by 0.08 eV. Unless it is said below, a deep level stays put while those edges move, so its depth changes by that edge's shift.", "At a charge of 0 the electron has a wide orbital made of the band's own states, so that electron's energy is counted from the conduction-band bottom, and moves with it from r²SCAN to HSE06.", "At a charge of +1, it has 4 Nb at 2.90 to 2.93 Å and 4 Te at 3.48 to 3.51 Å, where Te had 4 Nb at 2.92 Å and 4 Te at 3.50 Å. At a charge of 0, with one unpaired electron and 50% of the atoms' spin on three Nb, it has 4 Nb at 2.90 to 3.00 Å and 4 Te at 3.46 to 3.51 Å, where Te had 4 Nb at 2.92 Å and 4 Te at 3.50 Å.", "These energies put the crystal 6 meV per atom above its competing phases of other formulas, which is within the functional's error, so it is taken as level with them, which narrows the chemical potentials' range or fixes them.", "At a charge of −1 the extra electrons spread widely from each of the search's usual starting structures that settled in PBEsol, whose conduction band lies too low. So three distorted starting structures were relaxed again at a k-point where that band lies 0.17 eV higher. The lowest structure that kept those electrons localised gave no such state back at the usual k-point, with its atoms held. A DX centre isn't ruled out.", "With the Fermi level at the valence-band top, the formation energy is 2.96 eV at a charge of −1. By these runs that charge is never stable, and in a larger cell the defect may not keep it.", "The remaining notes are on the crystal's structure and ground state.", "Without spin–orbit coupling, a narrow gap in r²SCAN of a compound of Sb, Te, Hg or Tl can be too wide as well as too narrow."]}, "run_times": {"this_property": ["Our DFT code, HSE06 single point with band energies (20 atoms, 32 k-points, bands at 4 k-points): 3.6 min on 16 vCPUs (AMD EPYC).", "Our DFT code, r²SCAN single point with band energies (20 atoms, 4×4×4 k-mesh, bands at 4 k-points): 28 s on 4 vCPUs (AMD EPYC).", "Our DFT code, r²SCAN DFPT Γ-point phonons, permittivity and Born charges with their ground state (20 atoms, 4×4×4 k-mesh, further k-points of its own for the field's response): 3.5 min on 16 vCPUs (AMD EPYC).", "pydefect, finite-size charge corrections, 9 runs: 2 to 3 s each on 4 vCPUs, summing to 20 s.", "Its runs, timed or not, include those on the perfect crystal, and any on an element, but not those behind its hull of competing phases."]}}